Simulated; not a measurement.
{"formula": "Ca2P2O7", "space_group": "P2_1/c", "property": "spin–orbit splittings at the band edges", "method": {"name": "r²SCAN with spin–orbit coupling", "program": "dft", "known_error": "In our tests on 11 semiconductors with no atom heavier than tellurium, r²SCAN's split-off energies were typically 5% under the measured ones (in Carrier and Wei, arXiv:cond-mat/0403409), while its gaps are usually too narrow, and its spin splittings have had only one test against measurement (Sakano et al., arXiv:1205.3005)."}, "notes": ["The bands, and so the gap, were made self-consistent with spin–orbit coupling, with no atom moved.", "The crystal has an inversion, which with time reversal keeps every level twofold, so no band's spins are split.", "Coordinates of k are in the reciprocal axes of the conventional cell.", "The remaining notes are on the crystal's structure and ground state.", "A real form can lie above another if it is made at high pressure or temperature. DFT can also misrank two forms, as r²SCAN puts rutile above anatase, and hcp Co above bcc.", "The gap in r²SCAN is typically 20 to 30% too narrow, by our tests."], "caution": "The crystal's structure or ground state is in some doubt; see the notes after the results.", "values": {"r²SCAN_gap_without_the_coupling_eV": 6.32, "r²SCAN_gap_with_the_coupling_eV": 6.32, "valence_top_at": "near k = (0.13, 0, −0.29)", "conduction_bottom_at": "Γ", "valence_spin_splitting_meV": 0, "valence_spin_splitting_coefficient_α_eV_Å": 0, "conduction_spin_splitting_meV": 0, "conduction_spin_splitting_coefficient_α_eV_Å": 0}, "measured": ["Measured on Ca2P2O7 (phase not stated): optical gap 8.3 eV."], "structure": {"cell": {"a": 5.332, "b": 8.487, "c": 13.751, "beta": 112.95}, "sites": [["Ca", "4e", 0.0204, 0.1859, 0.2643], ["Ca", "4e", 0.3514, 0.1123, 0.5904], ["P", "4e", 0.2996, 0.7353, 0.027], ["P", "4e", 0.4062, 0.5119, 0.6807], ["O", "4e", 0.0746, 0.6579, 0.0522], ["O", "4e", 0.2471, 0.7411, 0.911], ["O", "4e", 0.2503, 0.5994, 0.7358], ["O", "4e", 0.2874, 0.0313, 0.7571], ["O", "4e", 0.3104, 0.1567, 0.163], ["O", "4e", 0.3336, 0.5855, 0.5653], ["O", "4e", 0.432, 0.1456, 0.4153]], "relaxed_in": "r²SCAN", "starting_structure": "a calculated one from the Materials Project"}, "ground_state": {"method": "r²SCAN", "program": "dft", "energy_above_hull_meV_per_atom": 6, "magnetic_order": "none"}, "notes_on_the_results": {"notes": ["Without the coupling, neither edge is a threefold level that lies clear of the other bands, so no split-off energy is given.", "The remaining notes are on the crystal's structure and ground state.", "The crystal lies 6 meV per atom above another structure of this formula, in space group P4_1."]}, "run_times": {"this_property": ["r²SCAN+SOC single point with band energies (44 atoms, 24 k-points, with a search for the band edges over many further k-points): 46 s on 16 vCPUs (AMD EPYC)."]}}